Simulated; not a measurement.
{"material": "amorphous Ga₀.₇Ba₀.₃O₁.₃₅ on Si", "family": "amorphous insulators on silicon, germanium and other cubic channels", "design": {"channel": "Si", "host": "Ga", "guest": "Ba", "share": 0.3, "nitrogen": 0}, "what": "one periodic stack of amorphous Ga₀.₇Ba₀.₃O₁.₃₅ and Si(001), with two interfaces", "formula": "Ba16Ga38O89Si88", "method": "A stack is periodic, with two abrupt interfaces on Si(001), and has no native oxide, interlayer, hydrogen or fixed charge. The insulator has just enough extra anions to take the electrons of the faces' cut bonds. The insulator was melted and quenched between the faces by the learned potential PET-MAD, with every mass set to 25 u, under restraints that keep the channel whole, its back bonds free of anions, the anions apart and the film unpolarised. Then r²SCAN relaxed it for up to about eight steps at one k-point, with the channel's inner planes held, and lined up the two sides by the potentials at their atoms. The insulator's edges are medians over 6 cells of the glass alone, which PET-MAD quenched and r²SCAN relaxed. They are from PBE0 with 1/ε∞ of exact exchange, in one snapshot of PET-MAD's zero-point and 300 K vibrations. The channel's edges are HSE06's at r²SCAN's lattice, with the valence edge raised as spin–orbit coupling raises r²SCAN's. The code is our DFT code, but for the channel's lattice and spin–orbit shift and the glass's ε∞, which are VASP's.", "check_against_measurements": {"summary": "This method failed its check, against internal photoemission from one group on 12 channels and photoemission from seven groups on silicon. Between channels, a change in the insulator's conduction edge over the channel's valence edge was 0.68 eV off (root mean square), where 0.5 was allowed and predicting no change gives 0.70. A change of insulator was 0.69 eV off for electrons, against 0.64, and 0.87 for holes, against 0.92. Without silica, both were about twice as far off as predicting no change. Against internal photoemission, the conduction edges of insulators other than silica lay 0.5 eV too low on silicon, on average, and 0.5 eV too high on germanium. Barriers for holes were 0.7 eV too high on average, and Al₂O₃'s and HfO₂'s on silicon 0.9 to 2.3 eV too high. Nine of the alloy channels weren't compared, SiGe among them. The channel's gap, which the barrier for electrons subtracts, is unchecked, as are the density, the permittivity and the bonds.", "properties": {}}, "caveats": ["The potential feels no long-range field, and it sets where the ions near the interface end up, and so the interface's dipole. Melting eight pairs again in r²SCAN moved their mean barriers by up to 0.7 eV, and the standard errors leave that out.", "A stack has a gap if r²SCAN gives it over 0.3 eV at its one k-point. The others are averaged in, and the mean is unsound if they are the majority.", "By our own rule, a cell is partly crystallised if its cations' strongest Bragg peak is over half a perfect crystal's. Glassy ones have 0.15 to 0.4 of it, and some lie between.", "The hybrid's gaps of these glasses can miss those of real films by about 2 eV either way. Silica's is 9.9 eV against a measured 8.9 (Afanas'ev and Stesmans, 2000)."], "this_stack": {"electron_barrier_ev": 0.461, "hole_barrier_ev": 3.486, "r2scan_gap_at_one_k_point_ev": 0.152}, "mean_of_all_stacks": {"electron_barrier_ev": 0.167, "hole_barrier_ev": 3.78, "percent_with_a_gap": 60.0}, "partly_crystallised": false, "strongest_bragg_peak_of_the_cations": 0.196, "mean_atom_of_the_channel_faces": {"bonds_to_insulator_anions": 2.188, "bonds_to_insulator_cations": 0.0, "bonds_along_the_face": 0.0, "share_with_under_four_bonds": 0.0}, "largest_force_left_ev_angstrom": 0.266, "quench_ps": 14.1, "structure_from_learned_potential": {"lattice_angstrom": [[10.88, 0.0, 0.0], [0.0, 10.88, 0.0], [0.0, 0.0, 34.082]], "sites_fractional": [["Si", 0.9685, 0.9933, 0.3998], ["Si", 0.2746, 0.2586, 0.3956], ["Si", 0.0207, 0.5338, 0.4028], ["Si", 0.1883, 0.7644, 0.4078], ["Si", 0.5354, 0.026, 0.3919], ["Si", 0.7388, 0.2402, 0.3953], ["Si", 0.4855, 0.462, 0.4045], ["Si", 0.7726, 0.7705, 0.3987], ["Si", 0.1217, 0.3764, 0.3636], ["Si", 0.3841, 0.1276, 0.3554], ["Si", 0.1128, 0.8893, 0.3594], ["Si", 0.3954, 0.6276, 0.3668], ["Si", 0.6244, 0.3791, 0.3588], ["Si", 0.8737, 0.1297, 0.3565], ["Si", 0.6372, 0.8761, 0.3564], ["Si", 0.8805, 0.6295, 0.3598], ["Si", 0.0046, 0.2549, 0.3199], ["Si", 0.2511, 0.0015, 0.3196], ["Si", 0.0006, 0.7534, 0.3187], ["Si", 0.2522, 0.5058, 0.3236], ["Si", 0.5056, 0.2548, 0.3171], ["Si", 0.755, 0.0029, 0.3168], ["Si", 0.504, 0.7503, 0.3206], ["Si", 0.7523, 0.5046, 0.3203], ["Si", 0.125, 0.125, 0.2793], ["Si", 0.375, 0.375, 0.2793], ["Si", 0.125, 0.625, 0.2793], ["Si", 0.375, 0.875, 0.2793], ["Si", 0.625, 0.125, 0.2793], ["Si", 0.875, 0.375, 0.2793], ["Si", 0.625, 0.625, 0.2793], ["Si", 0.875, 0.875, 0.2793], ["Si", 0.0, 0.0, 0.2394], ["Si", 0.25, 0.25, 0.2394], ["Si", 0.0, 0.5, 0.2394], ["Si", 0.25, 0.75, 0.2394], ["Si", 0.5, 0.0, 0.2394], ["Si", 0.75, 0.25, 0.2394], ["Si", 0.5, 0.5, 0.2394], ["Si", 0.75, 0.75, 0.2394], ["Si", 0.125, 0.375, 0.1995], ["Si", 0.375, 0.125, 0.1995], ["Si", 0.125, 0.875, 0.1995], ["Si", 0.375, 0.625, 0.1995], ["Si", 0.625, 0.375, 0.1995], ["Si", 0.875, 0.125, 0.1995], ["Si", 0.625, 0.875, 0.1995], ["Si", 0.875, 0.625, 0.1995], ["Si", 0.0, 0.25, 0.1596], ["Si", 0.25, 0.0, 0.1596], ["Si", 0.0, 0.75, 0.1596], ["Si", 0.25, 0.5, 0.1596], ["Si", 0.5, 0.25, 0.1596], ["Si", 0.75, 0.0, 0.1596], ["Si", 0.5, 0.75, 0.1596], ["Si", 0.75, 0.5, 0.1596], ["Si", 0.125, 0.125, 0.1197], ["Si", 0.375, 0.375, 0.1197], ["Si", 0.125, 0.625, 0.1197], ["Si", 0.375, 0.875, 0.1197], ["Si", 0.625, 0.125, 0.1197], ["Si", 0.875, 0.375, 0.1197], ["Si", 0.625, 0.625, 0.1197], ["Si", 0.875, 0.875, 0.1197], ["Si", 0.9969, 0.9977, 0.08], ["Si", 0.2541, 0.2498, 0.08], ["Si", 0.0038, 0.4927, 0.0787], ["Si", 0.2453, 0.7532, 0.0805], ["Si", 0.5044, 0.9962, 0.0776], ["Si", 0.7532, 0.2525, 0.0772], ["Si", 0.5011, 0.501, 0.0783], ["Si", 0.7452, 0.7547, 0.0772], ["Si", 0.1301, 0.362, 0.0371], ["Si", 0.3955, 0.1424, 0.0427], ["Si", 0.1009, 0.8546, 0.0418], ["Si", 0.3729, 0.6347, 0.0411], ["Si", 0.6303, 0.3847, 0.0361], ["Si", 0.8864, 0.1237, 0.0376], ["Si", 0.6196, 0.8732, 0.0311], ["Si", 0.8793, 0.6275, 0.0415], ["Si", 0.06, 0.1855, 0.9983], ["Si", 0.2469, 0.9879, 0.9663], ["Si", 0.0147, 0.7172, 0.996], ["Si", 0.2384, 0.5185, 0.0042], ["Si", 0.5263, 0.2331, 0.9962], ["Si", 0.7413, 0.0281, 0.9968], ["Si", 0.4381, 0.7815, 0.9936], ["Si", 0.7553, 0.5251, 0.9966], ["O", 0.6374, 0.2798, 0.677], ["Ga", 0.11, 0.8425, 0.652], ["Ga", 0.5448, 0.1287, 0.6862], ["Ga", 0.3379, 0.8523, 0.6154], ["O", 0.5435, 0.5023, 0.7221], ["O", 0.024, 0.3097, 0.8635], ["O", 0.3322, 0.943, 0.8302], ["O", 0.7888, 0.4672, 0.8528], ["Ga", 0.5741, 0.117, 0.7561], ["Ba", 0.8793, 0.3837, 0.4974], ["O", 0.8039, 0.276, 0.4353], ["O", 0.1449, 0.8625, 0.7766], ["O", 0.3246, 0.6393, 0.7348], ["O", 0.7166, 0.7074, 0.4378], ["Ga", 0.0977, 0.7699, 0.9157], ["Ba", 0.4169, 0.134, 0.5254], ["O", 0.8183, 0.4908, 0.7133], ["O", 0.0945, 0.3189, 0.4845], ["O", 0.4153, 0.5265, 0.8832], ["O", 0.6943, 0.2834, 0.7598], ["O", 0.6366, 0.0364, 0.5474], ["O", 0.3457, 0.9035, 0.99], ["O", 0.1476, 0.6225, 0.4033], ["O", 0.6449, 0.2928, 0.5902], ["Ga", 0.7309, 0.3371, 0.6344], ["O", 0.3648, 0.3717, 0.4115], ["Ga", 0.3459, 0.1183, 0.8241], ["O", 0.7563, 0.2477, 0.8979], ["O", 0.6684, 0.6169, 0.9716], ["Ba", 0.0558, 0.08, 0.8946], ["O", 0.6821, 0.7995, 0.6074], ["O", 0.9829, 0.3542, 0.7773], ["Ba", 0.0378, 0.4414, 0.9342], ["O", 0.9089, 0.6517, 0.6396], ["Ga", 0.8264, 0.0189, 0.8182], ["O", 0.0666, 0.5729, 0.5468], ["Ba", 0.3181, 0.3613, 0.7237], ["O", 0.6366, 0.1336, 0.9895], ["O", 0.8745, 0.8715, 0.5689], ["O", 0.9673, 0.7346, 0.9499], ["O", 0.5735, 0.034, 0.9066], ["Ga", 0.4102, 0.7849, 0.5303], ["O", 0.6983, 0.8072, 0.5122], ["O", 0.8632, 0.1716, 0.5365], ["O", 0.1565, 0.8125, 0.4516], ["O", 0.8297, 0.9944, 0.8713], ["Ga", 0.1673, 0.7179, 0.7453], ["Ga", 0.4242, 0.8278, 0.4482], ["O", 0.6161, 0.9945, 0.6618], ["O", 0.0676, 0.8315, 0.8641], ["O", 0.8179, 0.1998, 0.8193], ["Ga", 0.6595, 0.8406, 0.8014], ["O", 0.1709, 0.0858, 0.7216], ["O", 0.4856, 0.2641, 0.9508], ["O", 0.7066, 0.7475, 0.6869], ["O", 0.5839, 0.8031, 0.8487], ["Ba", 0.4842, 0.4896, 0.597], ["Ga", 0.7335, 0.0847, 0.9071], ["Ba", 0.0194, 0.0726, 0.5796], ["O", 0.3115, 0.5142, 0.6533], ["O", 0.8238, 0.8329, 0.7983], ["O", 0.1767, 0.15, 0.809], ["O", 0.3858, 0.179, 0.6732], ["Ga", 0.4461, 0.1395, 0.9144], ["Ga", 0.333, 0.5324, 0.8362], ["O", 0.9753, 0.5402, 0.4474], ["Ga", 0.5982, 0.8307, 0.6549], ["Ga", 0.9891, 0.2565, 0.6773], ["Ba", 0.7537, 0.0545, 0.4731], ["Ba", 0.6666, 0.8046, 0.9241], ["Ba", 0.2439, 0.4879, 0.4873], ["O", 0.5366, 0.4828, 0.4484], ["O", 0.8963, 0.3108, 0.6341], ["O", 0.1856, 0.635, 0.9034], ["Ba", 0.5817, 0.3287, 0.8274], ["O", 0.2423, 0.1672, 0.4314], ["O", 0.5068, 0.963, 0.4348], ["O", 0.1747, 0.7488, 0.6912], ["O", 0.1675, 0.0727, 0.9976], ["O", 0.3274, 0.6517, 0.5479], ["O", 0.8886, 0.1874, 0.7134], ["Ba", 0.0773, 0.4835, 0.6237], ["O", 0.0723, 0.3978, 0.6978], ["O", 0.297, 0.4783, 0.9619], ["O", 0.4342, 0.7222, 0.9483], ["O", 0.2992, 0.7034, 0.8245], ["O", 0.1153, 0.8372, 0.535], ["O", 0.3439, 0.7463, 0.4046], ["Ba", 0.8233, 0.9496, 0.7153], ["Ga", 0.1062, 0.3162, 0.8165], ["Ga", 0.4371, 0.8034, 0.8247], ["O", 0.1145, 0.1931, 0.6463], ["O", 0.6729, 0.5305, 0.5127], ["O", 0.9459, 0.0552, 0.7778], ["Ga", 0.2352, 0.1061, 0.6723], ["O", 0.632, 0.2512, 0.5041], ["O", 0.684, 0.5013, 0.6393], ["Ga", 0.1836, 0.9178, 0.4943], ["O", 0.2159, 0.4386, 0.812], ["Ga", 0.7037, 0.8878, 0.56], ["O", 0.0363, 0.6185, 0.7565], ["O", 0.8699, 0.8815, 0.4145], ["Ga", 0.8536, 0.3143, 0.8587], ["O", 0.6336, 0.132, 0.4066], ["O", 0.3527, 0.9009, 0.4929], ["O", 0.4204, 0.8934, 0.5716], ["O", 0.4193, 0.383, 0.5252], ["O", 0.1667, 0.0761, 0.5083], ["O", 0.0325, 0.2167, 0.9532], ["O", 0.434, 0.7667, 0.652], ["O", 0.7923, 0.999, 0.9522], ["O", 0.4765, 0.7096, 0.4832], ["Ga", 0.7056, 0.194, 0.5524], ["Ga", 0.483, 0.6102, 0.7586], ["Ga", 0.3364, 0.5978, 0.9255], ["O", 0.1248, 0.6134, 0.99], ["Ga", 0.1134, 0.0408, 0.7683], ["O", 0.3038, 0.0747, 0.9328], ["Ba", 0.9269, 0.6415, 0.8264], ["O", 0.0038, 0.0538, 0.4424], ["O", 0.4004, 0.2039, 0.8662], ["O", 0.1511, 0.9052, 0.9414], ["Ga", 0.7753, 0.6005, 0.6707], ["Ga", 0.8584, 0.7966, 0.6175], ["O", 0.192, 0.7488, 0.6122], ["O", 0.8309, 0.443, 0.9656], ["Ga", 0.1672, 0.6973, 0.5603], ["O", 0.958, 0.9064, 0.6477], ["Ba", 0.9333, 0.7235, 0.4998], ["Ga", 0.5622, 0.4058, 0.4982], ["Ga", 0.8647, 0.2274, 0.7663], ["Ga", 0.1919, 0.838, 0.8293], ["Ga", 0.671, 0.3906, 0.7185], ["Ba", 0.6271, 0.4392, 0.9224], ["O", 0.2326, 0.9632, 0.6404], ["O", 0.5217, 0.7723, 0.7745], ["O", 0.4407, 0.1787, 0.7842], ["O", 0.6683, 0.0119, 0.7902], ["Ga", 0.9804, 0.4722, 0.7357], ["Ga", 0.642, 0.6697, 0.485], ["Ga", 0.1126, 0.1687, 0.4659], ["Ga", 0.3238, 0.6555, 0.6791], ["O", 0.4623, 0.5133, 0.8012]]}, "structure_after_r2scan": {"lattice_angstrom": [[10.88, 0.0, 0.0], [0.0, 10.88, 0.0], [0.0, 0.0, 34.082]], "sites_fractional": [["Si", 0.9641, 0.9895, 0.4], ["Si", 0.2745, 0.2599, 0.3988], ["Si", 0.0147, 0.5287, 0.4032], ["Si", 0.1791, 0.7596, 0.407], ["Si", 0.5289, 0.0243, 0.3936], ["Si", 0.7344, 0.2356, 0.3973], ["Si", 0.4838, 0.465, 0.4038], ["Si", 0.7671, 0.7698, 0.3998], ["Si", 0.1195, 0.3726, 0.3648], ["Si", 0.3787, 0.1271, 0.3573], ["Si", 0.1076, 0.8872, 0.3588], ["Si", 0.3912, 0.6275, 0.3664], ["Si", 0.6226, 0.3763, 0.3593], ["Si", 0.8694, 0.1278, 0.3573], ["Si", 0.6311, 0.8751, 0.3577], ["Si", 0.8754, 0.6279, 0.3608], ["Si", 0.0027, 0.2518, 0.3203], ["Si", 0.2492, 0.0004, 0.3198], ["Si", 0.9966, 0.7498, 0.3187], ["Si", 0.2502, 0.503, 0.3239], ["Si", 0.5024, 0.2515, 0.3178], ["Si", 0.7518, 0.0001, 0.3174], ["Si", 0.5012, 0.7491, 0.3204], ["Si", 0.7502, 0.5024, 0.3203], ["Si", 0.125, 0.125, 0.2793], ["Si", 0.375, 0.375, 0.2793], ["Si", 0.125, 0.625, 0.2793], ["Si", 0.375, 0.875, 0.2793], ["Si", 0.625, 0.125, 0.2793], ["Si", 0.875, 0.375, 0.2793], ["Si", 0.625, 0.625, 0.2793], ["Si", 0.875, 0.875, 0.2793], ["Si", 0.0, 0.0, 0.2394], ["Si", 0.25, 0.25, 0.2394], ["Si", 0.0, 0.5, 0.2394], ["Si", 0.25, 0.75, 0.2394], ["Si", 0.5, 0.0, 0.2394], ["Si", 0.75, 0.25, 0.2394], ["Si", 0.5, 0.5, 0.2394], ["Si", 0.75, 0.75, 0.2394], ["Si", 0.125, 0.375, 0.1995], ["Si", 0.375, 0.125, 0.1995], ["Si", 0.125, 0.875, 0.1995], ["Si", 0.375, 0.625, 0.1995], ["Si", 0.625, 0.375, 0.1995], ["Si", 0.875, 0.125, 0.1995], ["Si", 0.625, 0.875, 0.1995], ["Si", 0.875, 0.625, 0.1995], ["Si", 0.0, 0.25, 0.1596], ["Si", 0.25, 0.0, 0.1596], ["Si", 0.0, 0.75, 0.1596], ["Si", 0.25, 0.5, 0.1596], ["Si", 0.5, 0.25, 0.1596], ["Si", 0.75, 0.0, 0.1596], ["Si", 0.5, 0.75, 0.1596], ["Si", 0.75, 0.5, 0.1596], ["Si", 0.125, 0.125, 0.1197], ["Si", 0.375, 0.375, 0.1197], ["Si", 0.125, 0.625, 0.1197], ["Si", 0.375, 0.875, 0.1197], ["Si", 0.625, 0.125, 0.1197], ["Si", 0.875, 0.375, 0.1197], ["Si", 0.625, 0.625, 0.1197], ["Si", 0.875, 0.875, 0.1197], ["Si", 0.9969, 0.9985, 0.0807], ["Si", 0.2548, 0.2481, 0.0808], ["Si", 0.0028, 0.4933, 0.0789], ["Si", 0.2457, 0.7538, 0.0814], ["Si", 0.504, 0.9955, 0.0785], ["Si", 0.7502, 0.2538, 0.0772], ["Si", 0.5022, 0.5004, 0.0784], ["Si", 0.7447, 0.7533, 0.0774], ["Si", 0.1292, 0.3603, 0.0387], ["Si", 0.3869, 0.1326, 0.044], ["Si", 0.1037, 0.8577, 0.0436], ["Si", 0.3718, 0.6335, 0.0425], ["Si", 0.627, 0.3838, 0.0353], ["Si", 0.8813, 0.1218, 0.0389], ["Si", 0.6161, 0.8702, 0.032], ["Si", 0.8747, 0.6237, 0.0417], ["Si", 0.0528, 0.1874, 0.0008], ["Si", 0.2382, 0.9872, 0.9694], ["Si", 0.0137, 0.7148, 0.9983], ["Si", 0.2368, 0.517, 0.0058], ["Si", 0.5196, 0.2283, 0.9991], ["Si", 0.7357, 0.0245, 0.9981], ["Si", 0.4337, 0.7832, 0.996], ["Si", 0.7533, 0.5218, 0.9967], ["O", 0.6151, 0.2683, 0.6773], ["Ga", 0.0879, 0.8278, 0.6491], ["Ga", 0.5215, 0.117, 0.688], ["Ga", 0.3206, 0.8392, 0.6141], ["O", 0.5195, 0.4746, 0.7328], ["O", 0.9912, 0.2819, 0.866], ["O", 0.3143, 0.9515, 0.8306], ["O", 0.7682, 0.4582, 0.8552], ["Ga", 0.5608, 0.1203, 0.7575], ["Ba", 0.8691, 0.3774, 0.5], ["O", 0.8011, 0.2654, 0.4376], ["O", 0.1222, 0.86, 0.775], ["O", 0.3011, 0.6315, 0.7326], ["O", 0.7127, 0.7114, 0.4401], ["Ga", 0.0921, 0.7678, 0.9171], ["Ba", 0.4007, 0.1309, 0.5137], ["O", 0.7946, 0.4805, 0.7132], ["O", 0.0827, 0.308, 0.4908], ["O", 0.4059, 0.5326, 0.884], ["O", 0.6758, 0.2686, 0.7595], ["O", 0.6135, 0.0332, 0.5462], ["O", 0.3399, 0.9044, 0.9933], ["O", 0.1434, 0.6155, 0.404], ["O", 0.6257, 0.2898, 0.5893], ["Ga", 0.7068, 0.3297, 0.6348], ["O", 0.3672, 0.372, 0.4144], ["Ga", 0.3308, 0.1249, 0.8255], ["O", 0.7335, 0.2401, 0.9017], ["O", 0.6643, 0.6154, 0.9728], ["Ba", 0.0205, 0.0655, 0.9011], ["O", 0.658, 0.7957, 0.609], ["O", 0.9582, 0.35, 0.7796], ["Ba", 0.0336, 0.4365, 0.9299], ["O", 0.8812, 0.6413, 0.6373], ["Ga", 0.8038, 0.0083, 0.8187], ["O", 0.0399, 0.5639, 0.5465], ["Ba", 0.294, 0.3415, 0.7219], ["O", 0.633, 0.1319, 0.9925], ["O", 0.8409, 0.8588, 0.5648], ["O", 0.9641, 0.7331, 0.9529], ["O", 0.5527, 0.0225, 0.9132], ["Ga", 0.3999, 0.7688, 0.5281], ["O", 0.6433, 0.7942, 0.5139], ["O", 0.8447, 0.1639, 0.5382], ["O", 0.146, 0.8049, 0.4509], ["O", 0.8016, 0.9866, 0.8724], ["Ga", 0.1428, 0.7123, 0.7437], ["Ga", 0.4103, 0.825, 0.4477], ["O", 0.5974, 0.9818, 0.6662], ["O", 0.0501, 0.8268, 0.8673], ["O", 0.7827, 0.1891, 0.8205], ["Ga", 0.6403, 0.8277, 0.8008], ["O", 0.1562, 0.0965, 0.7231], ["O", 0.476, 0.2582, 0.954], ["O", 0.6841, 0.7363, 0.6889], ["O", 0.5665, 0.8085, 0.8499], ["Ba", 0.4633, 0.4818, 0.5947], ["Ga", 0.709, 0.0776, 0.9085], ["Ba", 0.0012, 0.0563, 0.5788], ["O", 0.2912, 0.5009, 0.651], ["O", 0.8057, 0.8253, 0.802], ["O", 0.1678, 0.1727, 0.808], ["O", 0.3645, 0.164, 0.672], ["Ga", 0.4307, 0.1374, 0.9164], ["Ga", 0.2893, 0.5459, 0.8435], ["O", 0.9712, 0.5304, 0.4481], ["Ga", 0.5755, 0.8194, 0.6571], ["Ga", 0.9669, 0.2443, 0.6772], ["Ba", 0.7462, 0.0464, 0.4748], ["Ba", 0.6584, 0.7978, 0.9224], ["Ba", 0.2253, 0.4841, 0.4842], ["O", 0.547, 0.486, 0.4466], ["O", 0.8724, 0.3056, 0.6353], ["O", 0.1826, 0.633, 0.907], ["Ba", 0.5527, 0.3532, 0.8243], ["O", 0.2455, 0.1786, 0.4378], ["O", 0.4939, 0.963, 0.4366], ["O", 0.1446, 0.7283, 0.688], ["O", 0.1531, 0.0683, 0.0008], ["O", 0.3044, 0.6401, 0.5442], ["O", 0.8698, 0.1759, 0.7146], ["Ba", 0.0543, 0.4757, 0.6239], ["O", 0.0494, 0.3847, 0.698], ["O", 0.3003, 0.4785, 0.9642], ["O", 0.4319, 0.7249, 0.9509], ["O", 0.276, 0.7153, 0.8305], ["O", 0.0896, 0.8263, 0.5334], ["O", 0.3353, 0.7465, 0.4027], ["Ba", 0.81, 0.938, 0.7154], ["Ga", 0.0794, 0.3195, 0.8213], ["Ga", 0.4165, 0.8093, 0.8273], ["O", 0.0891, 0.1765, 0.6458], ["O", 0.6597, 0.5259, 0.513], ["O", 0.9287, 0.0552, 0.7806], ["Ga", 0.2124, 0.0921, 0.6719], ["O", 0.6226, 0.2465, 0.5029], ["O", 0.6545, 0.4919, 0.6418], ["Ga", 0.1675, 0.906, 0.4942], ["O", 0.1399, 0.4693, 0.8365], ["Ga", 0.665, 0.879, 0.5603], ["O", 0.0141, 0.6068, 0.7555], ["O", 0.8645, 0.8805, 0.416], ["Ga", 0.8234, 0.3003, 0.8598], ["O", 0.6275, 0.129, 0.409], ["O", 0.3381, 0.8912, 0.4932], ["O", 0.416, 0.8671, 0.5715], ["O", 0.4062, 0.3786, 0.5205], ["O", 0.1532, 0.0639, 0.5093], ["O", 0.0263, 0.2205, 0.956], ["O", 0.4123, 0.7558, 0.6525], ["O", 0.784, 0.9962, 0.9531], ["O", 0.4482, 0.6915, 0.4784], ["Ga", 0.6851, 0.1876, 0.5523], ["Ga", 0.4439, 0.5969, 0.7614], ["Ga", 0.3346, 0.6008, 0.928], ["O", 0.1238, 0.6116, 0.9921], ["Ga", 0.0995, 0.0435, 0.7702], ["O", 0.2885, 0.0789, 0.9364], ["Ba", 0.9205, 0.6257, 0.826], ["O", 0.0024, 0.0501, 0.4424], ["O", 0.3964, 0.2052, 0.868], ["O", 0.1463, 0.8991, 0.9451], ["Ga", 0.7528, 0.5921, 0.6709], ["Ga", 0.8337, 0.7865, 0.6144], ["O", 0.1737, 0.7378, 0.6093], ["O", 0.8302, 0.4441, 0.9648], ["Ga", 0.1459, 0.6859, 0.5578], ["O", 0.9363, 0.8946, 0.6435], ["Ba", 0.9002, 0.7125, 0.5022], ["Ga", 0.5536, 0.4001, 0.4965], ["Ga", 0.8472, 0.2167, 0.7682], ["Ga", 0.1665, 0.8507, 0.8286], ["Ga", 0.6503, 0.3785, 0.7184], ["Ba", 0.6122, 0.4335, 0.9244], ["O", 0.2136, 0.9483, 0.6405], ["O", 0.5005, 0.7517, 0.7784], ["O", 0.4297, 0.1824, 0.7859], ["O", 0.6517, 0.9975, 0.7853], ["Ga", 0.9571, 0.4615, 0.7353], ["Ga", 0.6147, 0.6543, 0.4813], ["Ga", 0.1042, 0.1642, 0.4681], ["Ga", 0.2992, 0.6425, 0.6774], ["O", 0.3858, 0.4988, 0.801]]}, "definitions": "The barrier for holes is the channel's valence edge less the insulator's, and that for electrons is the insulator's conduction edge less the channel's. By our own rule, the glass's valence edge passes over one filled level for every 20 anions, which in oxides usually puts it 0.2 to 0.7 eV under the highest, and with nitrogen can put it further. Its conduction edge passes over up to as many empty levels that are spread over fewer than ten atoms.", "run_times": ["r²SCAN and HSE06 on the channel's crystal in our DFT code (8 atoms): 26 s on 16 vCPUs (Intel Xeon).", "melt, quench and vibrations of the glass with PET-MAD, 6 runs (113 atoms): 2,467 to 2,678 s each on 4 vCPUs (AMD EPYC).", "r²SCAN relaxation of the glass in our DFT code, 6 runs (113 atoms): 236 to 598 s each on 16 vCPUs (AMD EPYC, Intel Xeon).", "levels of the glass in our DFT code, once with HSE06 and twice with dielectric-dependent PBE0, 6 runs (113 atoms): 511 to 1,018 s each on 16 vCPUs (AMD EPYC, Intel Xeon).", "melt and quench of the insulator on the channel with PET-MAD, 10 runs (231 atoms): 974 to 4,898 s each on 16 vCPUs (AMD EPYC, Intel Xeon).", "r²SCAN relaxation of the stack in our DFT code, 10 runs (231 atoms): 194 to 571 s each on 16 vCPUs (AMD EPYC, Intel Xeon)."]}